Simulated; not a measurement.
{"formula": "Ag3MgF6", "space_group": "P2_1/c", "property": "surface energy and band edges", "of": {"face": "(1 1 1)", "termination": "F, with F at 0.12 Å and 2 F at 0.36 Å beneath it as cut"}, "method": {"name": "r²SCAN on a slab", "program": "dft"}, "notes": ["The cut parts a slightly buckled plane of atoms, and a face that ends in the whole plane can have very different values.", "The cut breaks 13.4 Ag–F (2.11 to 2.68 Å) and 2.2 Mg–F (1.96 Å) bonds per nm², for the two new faces together.", "The slab is bare and stoichiometric. A learned potential (PET-OMat) chose its cut and starting positions, from which r²SCAN relaxed it.", "The remaining notes are on the crystal's structure and ground state.", "r²SCAN can choose the wrong magnetic order, or give one to a crystal that really has none."], "caution": "Some of these results are doubtful; see the notes after them.", "structure": {"cell": {"a": 5.428, "b": 5.624, "c": 10.036, "beta": 119.5}, "sites": [["Ag", "2a", 0, 0, 0], ["Ag", "4e", 0.2674, 0.0531, 0.7569], ["Mg", "2d", 0.5, 0, 0.5], ["F", "4e", 0.1897, 0.0346, 0.2897], ["F", "4e", 0.2644, 0.697, 0.0611], ["F", "4e", 0.3717, 0.2076, 0.0625]], "relaxed_in": "r²SCAN", "starting_structure": "a calculated one from the Alexandria database", "slab": {"atoms": 80, "thickness_A": 11.9, "surface_cell": {"a": 7.82, "b": 11.5, "gamma": 93.1}}}, "values": {"surface_energy_J_per_m2": null, "ionisation_energy_eV": null, "electron_affinity_eV": null}, "ground_state": {"method": "r²SCAN", "program": "dft", "energy_above_hull_meV_per_atom": 28, "magnetic_order": "ferromagnetic", "kind_of_order_is_decided_in_this_method": false}, "notes_on_the_results": {"notes": ["More than 3.5 Å below the face, neighbouring atoms move 0.5 Å against each other as the slab relaxes, so it may no longer be a piece of this crystal. So its figures are unreliable, and none is given as a value.", "The remaining notes are on the crystal's structure and ground state.", "The magnetic order is undecided, since the lowest states are too close to rank with confidence.", "The gap depends on the order: in r²SCAN and on the same k-points, another state, with opposed spins and no net moment, has a gap that is 0.07 eV wider.", "Without a U, the gap in r²SCAN of a compound with moments on an open d shell can be several times too narrow."], "on_the_method": {"known_error": "None applies, since it gives no value."}}, "run_times": {"this_property": ["The learned potential PET-OMat, first guess at the structure, which DFT may not use (20 atoms): 15 s on 4 vCPUs (AMD EPYC).", "The learned potential PET-OMat, screening and relaxations of candidate slabs, 4 runs: from 2.0 min (at most 96 atoms, 1 face) to 5.1 min (at most 96 atoms, 14 faces) on 16 vCPUs (Intel Xeon), summing to 12 min.", "r²SCAN relaxation in a fixed cell, 7 runs (spin-polarised, cell with vacuum): from 63 s (60 atoms, 20 k-points, 3 steps) to 9.5 min (80 atoms, 6 k-points, 11 steps) on 16 vCPUs, summing to 22 min.", "r²SCAN single point, 14 runs (spin-polarised): from 20 s (20 atoms, 120 k-points) to 2.6 min (60 atoms, 30 k-points, cell with vacuum) on 16 vCPUs, summing to 15 min.", "r²SCAN single point with band energies, 4 runs (spin-polarised): from 7 s (20 atoms, 72 k-points, bands at 1 k-point) to 7.1 min (60 atoms, 24 k-points, bands at 29 k-points, cell with vacuum) on 16 vCPUs, summing to 14 min.", "r²SCAN single point with band energies (20 atoms, 24 k-points, bands at 1 k-point, spin-polarised): 16 s on 4 vCPUs (Intel Xeon).", "HSE06 single point with band energies (20 atoms, 24 k-points, bands at 4 k-points, spin-polarised): 37 s on 16 vCPUs (AMD EPYC).", "HSE06 single point, 3 runs (40 atoms, spin-polarised, cell with vacuum): from 2.6 min (6 k-points) to 2.9 min (9 k-points) on 16 vCPUs, summing to 8.2 min.", "Together these used 19 vCPU-hours.", "These runs were for 4 cuts of its faces together."]}}